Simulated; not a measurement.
{"formula": "Tl2PdF8", "space_group": "C2/m", "property": "relaxed structure and formation energy", "method": {"name": "r²SCAN", "program": "our DFT code", "known_error": "On oxides and halides in our tests, it missed measured formation enthalpies by 0.07 eV per atom and volumes by 1% on average. Its competing phases and elements may have used any of our builds. Put on one zero, their energies agreed within 0.13 meV per atom in nine of ten, but about one magnetic run in fifty ended in another state."}, "notes": ["The values with spin–orbit coupling rest on a further run, with no atom moved and the spins started along c. All the others leave it out. In our tests on six compounds, our DFT code and VASP differed by 0.01 eV per atom on average in the coupling's effect on the formation energy.", "The hull is built from a list of measured and predicted phases of these elements, in the same method. Most of those were relaxed by a learned potential and then loosely by DFT, which in a few left the potential's cell as it was.", "In our tests the cohesive energies of 22 transition metals missed by 0.4 eV per atom on average, and a compound carries its elements' errors in proportion.", "Without spin–orbit coupling, which lowers free atoms of Tl, Pb, Bi and Po, the cohesive energy is too high.", "A label such as F1 counts that element's sites, in the structure's order.", "The formation energy is relative to hcp Tl, fcc Pd (ferromagnetic in r²SCAN, unlike the real metal; the moments lower that metal by about 10 meV per Pd atom) and F₂ molecules.", "Our list of phases has no other structure of this formula, so none was compared.", "Its gap is called direct or indirect in the zone of the magnetic cell, which is twice as large as the crystal's primitive cell and folds its bands.", "r²SCAN can choose the wrong magnetic order, or give one to a crystal that really has none."], "caution": "Some of these results are doubtful; see the notes after them.", "values": {"formation_energy_eV_per_atom": -1.814, "energy_above_hull_meV_per_atom": 30, "cohesive_energy_eV_per_atom": 3.2, "band_gap_eV": 0.6, "gap_is_direct": true, "least_direct_gap_eV": 0.6, "density_g_per_cm3": 7.06, "volume_Å3_per_atom": 14.26, "magnetic_order": "antiferromagnetic", "kind_of_order_is_decided_in_this_method": true, "net_moment_μB_per_formula_unit": 0.0, "formation_energy_with_spin_orbit_eV_per_atom": -1.79, "band_gap_with_spin_orbit_eV": 0.56, "dimensions_of_bonding": 3, "is_polar": false, "nearest_neighbours_Å": {"Pd–F": 2.09, "Tl–F": 2.1}, "neighbours": {"Tl": "7 F at 2.10 to 2.35 Å", "Pd": "6 F (2 at 2.09 and 4 at 2.17 Å) [PdF₆ octahedron, angles 79 to 101°]", "F1": "1 Pd at 2.09 Å and 1 Tl at 2.10 Å (Pd–F–Tl 163°)", "F2": "2 Tl at 2.20 and 2.22 Å (107° apart)", "F3": "1 Pd at 2.17 Å and 2 Tl at 2.24 and 2.35 Å"}, "shortest_distances_of_other_pairs_Å": {"Tl–Tl": 3.56, "Tl–Pd": 3.58}, "lowest_mixture_of_other_formulas": [{"formula": "TlF3", "space_group": "Pnma", "share_of_atoms": 0.727, "formation_energy_eV_per_atom": -2.006, "structure_is_from": "the Materials Project"}, {"formula": "PdF2", "space_group": "Pa-3", "share_of_atoms": 0.273, "formation_energy_eV_per_atom": -1.412, "structure_is_from": "the Materials Project"}], "energy_above_that_mixture_meV_per_atom": 30}, "structure": {"cell": {"a": 9.336, "b": 6.949, "c": 5.027, "beta": 105.8}, "sites": [["Tl", "4i", 0.3248, 0, 0.5775], ["Pd", "2a", 0, 0, 0], ["F", "4i", 0.1381, 0, 0.7344], ["F", "4i", 0.4328, 0, 0.235], ["F", "8j", 0.1555, 0.1972, 0.263]], "relaxed_in": "r²SCAN", "before_relaxation": {"source": "a calculated one from the Alexandria database", "space_group": "C2/m", "cell": {"a": 9.432, "b": 7.097, "c": 5.132, "beta": 105.86}, "sites": [["Tl", "4i", 0.3246, 0, 0.5786], ["Pd", "2a", 0, 0, 0], ["F", "4i", 0.1378, 0, 0.7393], ["F", "4i", 0.4329, 0, 0.2365], ["F", "8j", 0.1538, 0.1947, 0.2645]]}}, "notes_on_the_results": {"notes": ["DFT reaches this structure both by itself and after a learned potential has taken the relaxation's first steps. No distortion of lower symmetry was looked for, except any that an order of spins or orbitals brings, so the crystal may be unstable against one.", "Through its 7 F, Tl shares edges with 3 Tl and 1 Pd, and corners with 3 Pd. Through its 6 F, Pd shares edges with 2 Tl, and corners with 6 Tl.", "The PdF₂ in the mixture lies 2 meV per atom below its usual form, which is in space group P4_2/mnm (COD 2310524).", "Spin–orbit coupling changes the gap by at most a third, and on average narrows the direct gaps by under a third of the least one, so the bands are taken not to be inverted by it.", "Without a U, the gap in r²SCAN of a compound with moments on an open d shell can be several times too narrow."]}, "run_times": {"relaxation_and_ground_state": ["The learned potential PET-MAD, first guess at the structure, which DFT may not use (11 atoms): 9 s on 4 vCPUs (Intel Xeon).", "Our DFT code, r²SCAN single point, 8 runs (11 atoms): from 8 s (75 k-points, light settings) to 17 s (100 k-points, spin-polarised, light settings) on 4 vCPUs (Intel Xeon), summing to 98 s.", "Our DFT code, r²SCAN single point, 8 runs (spin-polarised): from 5 s (22 atoms, 40 k-points, light settings) to 27 s (22 atoms, 140 k-points) on 16 vCPUs, summing to 1.7 min.", "Our DFT code, r²SCAN relaxation, 4 runs (spin-polarised): from 8 s (11 atoms, 144 k-points, 2 steps) to 45 s (11 atoms, 256 k-points, 12 steps) on 16 vCPUs, summing to 85 s.", "Our DFT code, r²SCAN single point with band energies, 3 runs (22 atoms, spin-polarised): from 18 s (40 k-points, bands at 14 k-points) to 53 s (140 k-points, bands at 151 k-points) on 16 vCPUs (Intel Xeon), summing to 1.8 min.", "Our DFT code, r²SCAN+SOC single point with band energies, 2 runs (22 atoms, 40 k-points): 39 s (with a search for the band edges over many further k-points) and 45 s (bands at 14 k-points) on 16 vCPUs.", "Together these used 1.8 vCPU-hours."]}}